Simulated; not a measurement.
{"formula": "In2UBr6", "space_group": "P2_1/c", "property": "Bader charges", "method": {"name": "r²SCAN+U (U = 1 eV on uranium), with Bader's analysis of the density", "program": "our DFT code", "known_error": "In our tests on over 100 crystals, our DFT code's and VASP's mean charges of an element differed by 0.01 e in the median, and by about 0.3 e at most, in perchlorates, where our DFT code's match a calculation with all the electrons."}, "notes": ["A Bader charge is not an oxidation state: in a salt it's usually smaller, and in an alloy it also counts how the atoms share the space.", "Our own script averages the atoms' charges, and gives any maximum of the density on a bond between two like atoms of a non-metal or metalloid to those atoms.", "The values leave out spin–orbit coupling.", "The remaining notes are on the crystal's structure and ground state.", "The ground state's moments on uranium are the spins alone, without the orbital moments that spin–orbit coupling brings. The real moments on uranium, and their order, may be quite different, or they may vanish.", "In our tests on UO₂, CeO₂ and CeF₃, the gap in r²SCAN+U was about 1 to 3 eV too narrow (against the measured gaps in Chen and Kaltsoyannis, J. Phys. Chem. C 126, 11426, 2022; Lukens et al., Chemical Science, 2023; and Itoh et al., Journal of Luminescence, 2009).", "With spin–orbit coupling a gap in r²SCAN+U is usually too narrow, so it needn't be nearer the real one than the gap without.", "r²SCAN+U can choose the wrong magnetic order, or give one to a crystal that really has none."], "caution": "The crystal's structure or ground state is in some doubt; see the notes after the results.", "structure": {"cell": {"a": 7.555, "b": 8.494, "c": 12.632, "beta": 124.08}, "sites": [["In", "4e", 0.2881, 0.0991, 0.7662], ["U", "2a", 0, 0, 0], ["Br", "4e", 0.1415, 0.0309, 0.2558], ["Br", "4e", 0.2302, 0.7222, 0.057], ["Br", "4e", 0.357, 0.1672, 0.0427]], "relaxed_in": "r²SCAN+U (U = 1 eV on uranium)", "starting_structure": "a calculated one from the Open Quantum Materials Database"}, "values": {"mean_charges_e": {"In": 0.77, "U": 2.24, "Br": -0.63}, "mean_basin_volumes_Å3": {"In": 32.3, "U": 20.1, "Br": 40.6}}, "ground_state": {"method": "r²SCAN+U", "program": "our DFT code", "energy_above_hull_meV_per_atom": 40, "magnetic_order": "ferromagnetic", "kind_of_order_is_decided_in_this_method": false}, "notes_on_the_results": {"notes": ["The basins leave out 2% of the cell, where the density is under 0.001 electrons per bohr³.", "The remaining notes are on the crystal's structure and ground state.", "The magnetic order is undecided, since the lowest states are too close to rank with confidence. The spins lie 7.6 Å or more apart and hardly couple, so they would be paramagnetic at all but the lowest temperatures."]}, "run_times": {"this_property": ["Our DFT code, r²SCAN+U single point with Bader charges (18 atoms, 60 k-points, spin-polarised): 67 s on 16 vCPUs (AMD EPYC)."]}}